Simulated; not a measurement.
{"material": "ScAg on 4H-SiC(000-1)", "family": "contacts to silicon carbide", "design": {"semiconductor": "4H-SiC", "face": "(000-1)", "contact": "ScAg"}, "name": "ScAg on 4H-SiC(000-1)", "semiconductor": "4H-SiC", "semiconductor_face": "(000-1)", "contact": "ScAg", "contact_structure": "relaxed from COD 1509537", "contact_space_group": "Pm-3m", "spin": "none, so any magnetic order is left out", "terminating_element": null, "segregated_element": null, "method": "Periodic cells of alternating semiconductor and contact, each with two interfaces and its own orientation of the contact, which takes the strain. The learned potential PET-MAD chose each cell's endings and arrangement. Our DFT code then relaxed all but the semiconductor's middle in r²SCAN (PAW, 480 eV). A barrier joins r²SCAN's Fermi level to the bulk's HSE06 band edges through the electrostatic potential in that middle, with spin–orbit coupling in the valence edge. It is the named face's, and the interface energy is the mean of that face's and the opposite one's. The interface energy is against the bulk semiconductor and the strained contact, whose strain energy is the learned potential's, at the chemical potentials given, which are in the middle of any range that is left free, and against the pure element for any added atoms. That with no reservoir has each cell at the potentials that favour it least, of those that the two crystals allow. A relaxation has settled once its forces are under 0.12 eV/Å and the next step promises under 0.03 eV, or once they are under 0.35 eV/Å and two steps have gained under 0.03 eV.", "check_against_measurements": {"summary": "This method failed its comparison with measurements on such contacts. Against 8 published barriers of cleanly laid or reacted contacts on bare 6H-SiC, it was 0.39 eV off (root mean square), and 0.18 eV too high on average. Seven more, on oxygen-covered 3C-SiC, were 0.71 eV too low. Over all 15, the difference between two contacts was 0.51 eV off, which is worse than the 0.41 eV of predicting none, and had the right sign in only 12 of 23 pairs that differ by 0.2 eV or more. Most compounds, and interface energies, are unchecked. The calculated gaps are 0.11 to 0.14 eV under the measured ones in Hara's thesis (Kyoto University). So these values are this method's, and aren't known to be a real contact's.", "properties": {}}, "notes": ["on this polar face the barrier is rough, as the potential's slope in the semiconductor's middle is followed in a straight line to the face", "every interface is clean and at 0 K; the search lets the outer 3 to 4 Å of each crystal mix, which for a reactive metal can take up most or all of the contact, as that may be only 11 Å thick", "the search is short and can miss the lowest arrangement, and the barriers have no image lowering or band bending", "the k-mesh is shifted to leave out the zone's centre, so states at a band's very edge aren't sampled; a negative barrier means that the Fermi level lies in the band, and its size is rough", "VASP supplied the band edges' small steps from the k-mesh to the true extrema, and the spin–orbit shift", "the search could add or remove outer atoms, so the element that meets the contact needn't be the one that usually ends this face"], "caution": "Some of these results are doubtful; see the notes after them.", "electron_barrier_eV": 1.16, "hole_barrier_eV": 1.98, "hse06_band_gap_eV": 3.14, "interface_energy_J_per_m2": 0.92, "interface_energy_with_no_reservoir_J_per_m2": 1.08, "values_are": "means over the cells", "cells_without_a_result": 0, "barrier_standard_error_eV": 0.16, "barrier_standard_error_is": "from the 0.27 eV by which such a contact's cells usually scatter", "chemical_potentials_against_the_elements_eV": {"Si": -0.36, "C": -0.36, "Sc": -0.29, "Ag": -0.29}, "cells": [{"contact_face": "(111)", "contact_strains_percent": [-2.7, -2.7], "area_angstrom2": 57.4, "formula": "C63Ag17Sc19Si63", "electron_barrier_eV": 1.02, "hole_barrier_eV": 2.11, "interface_energy_J_per_m2": 0.99, "rough_electron_barrier_at_the_opposite_face_eV": 1.24, "k_mesh": [4, 4, 1], "largest_force_eV_per_angstrom": 0.113, "relaxation_settled": true, "thickest_mixed_layer_angstrom": 0.0, "contact_atoms": 36, "contact_atoms_over_3.6_angstrom_from_the_semiconductors": 23, "structure_from_the_learned_potential": {"lattice_angstrom": [[6.152, 5.327, 0.0], [-7.689, 2.664, 0.0], [1.332, -1.24, 35.206]], "species": ["Sc", "Sc", "Sc", "Ag", "Ag", "Ag", "Sc", "Sc", "Sc", "Sc", "Ag", "Ag", "Sc", "Si", "Si", "Si", "Si", "Si", "Si", "Si", "C", "C", "C", "C", "C", "C", "C", "Si", "Si", "Si", "Si", "Si", "Si", "Si", "C", "C", "C", "C", "C", "C", "C", "Si", "Si", "Si", "Si", "Si", "Si", "Si", "C", "C", "C", "C", "C", "C", "C", "Si", "Si", "Si", "Si", "Si", "Si", "Si", "C", "C", "C", "C", "C", "C", "C", "Si", "Si", "Si", "Si", "Si", "Si", "Si", "C", "C", "C", "C", "C", "C", "C", "Si", "Si", "Si", "Si", "Si", "Si", "Si", "C", "C", "C", "C", "C", "C", "C", "Si", "Si", "Si", "Si", "Si", "Si", "Si", "C", "C", "C", "C", "C", "C", "C", "Si", "Si", "Si", "Si", "Si", "Si", "Si", "C", "C", "C", "C", "C", "C", "C", "Si", "Si", "Si", "Si", "Si", "Si", "Si", "C", "C", "C", "C", "C", "C", "C", "Sc", "Sc", "Sc", "Sc", "Sc", "Ag", "Ag", "Ag", "Ag", "Ag", "Ag", "Sc", "Sc", "Sc", "Ag", "Ag", "Ag", "Sc", "Sc", "Sc", "Ag", "Ag", "Ag"], "cartesian_positions_angstrom": [[-0.946, 4.938, -15.406], [2.59, 5.763, -15.206], [1.719, 2.234, -15.259], [-1.204, 2.167, -15.013], [-3.308, 6.287, -14.847], [0.385, 7.446, -14.771], [-3.107, 3.561, -13.061], [0.024, 3.583, -12.553], [-1.436, 6.279, -12.515], [-1.513, 0.847, -12.527], [-6.131, 3.671, -12.503], [1.59, 6.241, -12.521], [3.043, 3.597, -12.452], [-1.577, 2.698, -10.445], [-3.052, 5.306, -10.446], [0.055, 5.342, -10.372], [-7.664, 2.691, -10.367], [-4.63, 2.656, -10.37], [1.53, 2.618, -10.348], [3.056, 5.355, -10.35], [3.08, 3.545, -9.816], [-1.538, 0.916, -9.808], [-1.518, 6.22, -9.812], [-0.007, 3.547, -9.81], [-3.096, 3.556, -9.782], [-6.142, 3.538, -9.682], [1.547, 6.232, -9.679], [3.08, 3.551, -7.891], [-1.529, 6.221, -7.892], [-1.537, 0.905, -7.886], [-0.0, 3.554, -7.887], [-3.081, 3.554, -7.874], [-6.146, 3.551, -7.822], [1.537, 6.226, -7.822], [4.618, 4.448, -7.285], [-1.538, 4.444, -7.279], [1.54, 4.434, -7.265], [-0.004, 1.786, -7.257], [-4.605, 4.448, -7.249], [-3.069, 1.785, -7.248], [-0.008, 7.104, -7.232], [-0.006, 1.781, -5.352], [1.536, 4.435, -5.356], [-4.608, 4.445, -5.348], [4.613, 4.442, -5.363], [-3.072, 1.78, -5.348], [-1.539, 4.443, -5.362], [-0.006, 7.102, -5.341], [-6.153, 3.556, -4.726], [3.075, 3.556, -4.727], [-3.072, 3.553, -4.726], [-1.543, 6.214, -4.727], [-1.538, 0.888, -4.726], [-0.005, 3.555, -4.728], [1.539, 6.215, -4.726], [-6.152, 3.552, -2.832], [3.076, 3.552, -2.832], [-3.076, 3.552, -2.832], [-1.538, 6.215, -2.832], [-1.538, 0.888, -2.832], [0.0, 3.552, -2.832], [1.538, 6.215, -2.832], [-4.614, 2.664, -2.209], [-3.076, 5.327, -2.209], [-1.538, 2.664, -2.209], [0.0, 5.327, -2.209], [0.0, 0.0, -2.209], [1.538, 2.664, -2.209], [3.076, 5.327, -2.209], [-4.614, 2.664, -0.315], [-3.076, 5.327, -0.315], [-1.538, 2.664, -0.315], [0.0, 5.327, -0.315], [0.0, 0.0, -0.315], [1.538, 2.664, -0.315], [3.076, 5.327, -0.315], [-6.152, 3.552, 0.315], [3.076, 3.552, 0.315], [-3.076, 3.552, 0.315], [-1.538, 6.215, 0.315], [-1.538, 0.888, 0.315], [0.0, 3.552, 0.315], [1.538, 6.215, 0.315], [-6.152, 3.552, 2.203], [3.076, 3.552, 2.203], [-3.076, 3.552, 2.203], [-1.538, 6.215, 2.203], [-1.538, 0.888, 2.203], [0.0, 3.552, 2.203], [1.538, 6.215, 2.203], [0.0, 1.776, 2.826], [1.538, 4.44, 2.826], [-4.614, 4.44, 2.826], [4.614, 4.44, 2.826], [-3.076, 1.776, 2.826], [-1.538, 4.44, 2.826], [0.0, 7.103, 2.826], [0.001, 1.772, 4.719], [1.536, 4.436, 4.715], [-4.611, 4.438, 4.719], [4.611, 4.441, 4.715], [-3.073, 1.775, 4.717], [-1.537, 4.44, 4.717], [0.001, 7.102, 4.714], [-6.149, 3.549, 5.357], [3.073, 3.551, 5.353], [-3.071, 3.552, 5.358], [-1.541, 6.219, 5.347], [-1.538, 0.886, 5.36], [-0.001, 3.547, 5.355], [1.54, 6.213, 5.346], [-1.544, 6.227, 7.22], [1.542, 6.21, 7.218], [-3.065, 3.547, 7.238], [3.071, 3.55, 7.231], [-0.007, 3.54, 7.234], [-1.539, 0.882, 7.244], [-6.147, 3.542, 7.238], [-0.011, 5.33, 7.821], [-4.601, 2.654, 7.85], [-3.075, 5.334, 7.857], [3.066, 5.316, 7.865], [-7.685, 2.663, 7.88], [-1.538, 2.654, 7.882], [1.54, 2.656, 7.868], [-0.011, 5.337, 9.685], [-4.554, 2.63, 9.734], [-3.079, 5.371, 9.737], [3.073, 5.352, 9.76], [0.014, 0.039, 9.79], [-1.536, 2.603, 9.787], [1.494, 2.627, 9.757], [1.509, 6.189, 10.4], [-0.009, 3.569, 10.386], [-1.548, 0.85, 10.429], [-3.063, 3.584, 10.41], [-6.092, 3.522, 10.425], [-1.538, 6.24, 10.454], [3.067, 3.561, 10.45], [0.091, 7.092, 12.029], [1.511, 4.428, 11.955], [-1.51, 4.385, 11.892], [-4.618, 4.435, 11.956], [4.638, 4.579, 12.229], [-2.551, 1.853, 12.741], [-0.186, 3.96, 14.278], [-4.765, 3.011, 14.308], [-7.513, 3.821, 14.036], [2.042, 5.674, 14.434], [-2.804, 5.059, 14.318], [-2.244, 2.402, 15.506], [-0.544, 6.565, 15.358], [-5.435, 5.594, 15.224], [-3.234, 7.552, 15.553], [-0.19, 3.957, 17.062], [-4.718, 3.045, 17.1], [-2.707, 5.206, 17.42], [-7.606, 3.706, 17.355], [2.178, 5.678, 17.46], [-2.217, 2.39, 18.768], [-0.401, 6.62, 18.554], [-5.385, 5.592, 18.043]]}, "structure_relaxed_in_r2scan": {"lattice_angstrom": [[6.152, 5.327, 0.0], [-7.689, 2.664, 0.0], [1.32, -1.218, 35.283]], "species": ["Sc", "Sc", "Sc", "Ag", "Ag", "Ag", "Sc", "Sc", "Sc", "Sc", "Ag", "Ag", "Sc", "Si", "Si", "Si", "Si", "Si", "Si", "Si", "C", "C", "C", "C", "C", "C", "C", "Si", "Si", "Si", "Si", "Si", "Si", "Si", "C", "C", "C", "C", "C", "C", "C", "Si", "Si", "Si", "Si", "Si", "Si", "Si", "C", "C", "C", "C", "C", "C", "C", "Si", "Si", "Si", "Si", "Si", "Si", "Si", "C", "C", "C", "C", "C", "C", "C", "Si", "Si", "Si", "Si", "Si", "Si", "Si", "C", "C", "C", "C", "C", "C", "C", "Si", "Si", "Si", "Si", "Si", "Si", "Si", "C", "C", "C", "C", "C", "C", "C", "Si", "Si", "Si", "Si", "Si", "Si", "Si", "C", "C", "C", "C", "C", "C", "C", "Si", "Si", "Si", "Si", "Si", "Si", "Si", "C", "C", "C", "C", "C", "C", "C", "Si", "Si", "Si", "Si", "Si", "Si", "Si", "C", "C", "C", "C", "C", "C", "C", "Sc", "Sc", "Sc", "Sc", "Sc", "Ag", "Ag", "Ag", "Ag", "Ag", "Ag", "Sc", "Sc", "Sc", "Ag", "Ag", "Ag", "Sc", "Sc", "Sc", "Ag", "Ag", "Ag"], "cartesian_positions_angstrom": [[-0.998, 4.922, -15.449], [2.699, 5.832, -15.326], [1.737, 2.129, -15.409], [-1.141, 2.148, -15.001], [-3.379, 6.218, -14.873], [0.43, 7.38, -14.828], [-3.131, 3.549, -13.136], [0.016, 3.546, -12.554], [-1.468, 6.253, -12.526], [-1.542, 0.832, -12.513], [-6.127, 3.647, -12.587], [1.58, 6.176, -12.596], [3.024, 3.593, -12.446], [-1.592, 2.718, -10.429], [-3.057, 5.291, -10.456], [0.061, 5.338, -10.389], [-7.665, 2.697, -10.39], [-4.622, 2.664, -10.406], [1.523, 2.621, -10.362], [3.054, 5.347, -10.367], [3.078, 3.539, -9.801], [-1.541, 0.92, -9.801], [-1.519, 6.218, -9.814], [-0.011, 3.55, -9.788], [-3.101, 3.558, -9.735], [-6.144, 3.539, -9.686], [1.548, 6.235, -9.686], [3.077, 3.547, -7.893], [-1.533, 6.219, -7.896], [-1.54, 0.9, -7.888], [-0.005, 3.553, -7.881], [-3.084, 3.554, -7.859], [-6.147, 3.549, -7.831], [1.538, 6.225, -7.832], [4.614, 4.445, -7.277], [-1.539, 4.447, -7.261], [1.539, 4.434, -7.256], [-0.006, 1.781, -7.249], [-4.611, 4.448, -7.234], [-3.069, 1.78, -7.235], [-0.008, 7.1, -7.228], [-0.005, 1.78, -5.352], [1.539, 4.435, -5.356], [-4.612, 4.445, -5.346], [4.614, 4.442, -5.365], [-3.071, 1.778, -5.346], [-1.537, 4.445, -5.358], [-0.006, 7.102, -5.343], [-6.153, 3.555, -4.721], [3.078, 3.556, -4.722], [-3.074, 3.555, -4.721], [-1.543, 6.217, -4.721], [-1.537, 0.886, -4.721], [-0.002, 3.554, -4.723], [1.538, 6.214, -4.722], [-6.152, 3.552, -2.832], [3.076, 3.552, -2.832], [-3.076, 3.552, -2.832], [-1.538, 6.215, -2.832], [-1.538, 0.888, -2.832], [0.0, 3.552, -2.832], [1.538, 6.215, -2.832], [-4.614, 2.664, -2.209], [-3.076, 5.327, -2.209], [-1.538, 2.664, -2.209], [0.0, 5.327, -2.209], [0.0, 0.0, -2.209], [1.538, 2.664, -2.209], [3.076, 5.327, -2.209], [-4.614, 2.664, -0.315], [-3.076, 5.327, -0.315], [-1.538, 2.664, -0.315], [0.0, 5.327, -0.315], [0.0, 0.0, -0.315], [1.538, 2.664, -0.315], [3.076, 5.327, -0.315], [-6.152, 3.552, 0.315], [3.076, 3.552, 0.315], [-3.076, 3.552, 0.315], [-1.538, 6.215, 0.315], [-1.538, 0.888, 0.315], [0.0, 3.552, 0.315], [1.538, 6.215, 0.315], [-6.152, 3.552, 2.203], [3.076, 3.552, 2.203], [-3.076, 3.552, 2.203], [-1.538, 6.215, 2.203], [-1.538, 0.888, 2.203], [0.0, 3.552, 2.203], [1.538, 6.215, 2.203], [0.0, 1.776, 2.826], [1.538, 4.44, 2.826], [-4.614, 4.44, 2.826], [4.614, 4.44, 2.826], [-3.076, 1.776, 2.826], [-1.538, 4.44, 2.826], [0.0, 7.103, 2.826], [-0.002, 1.775, 4.72], [1.536, 4.438, 4.717], [-4.614, 4.44, 4.72], [4.61, 4.441, 4.717], [-3.074, 1.777, 4.719], [-1.538, 4.441, 4.718], [-0.001, 7.105, 4.716], [-6.153, 3.551, 5.354], [3.073, 3.551, 5.352], [-3.074, 3.554, 5.356], [-1.542, 6.22, 5.346], [-1.539, 0.887, 5.358], [-0.002, 3.55, 5.355], [1.537, 6.215, 5.344], [-1.544, 6.23, 7.227], [1.537, 6.213, 7.224], [-3.068, 3.553, 7.243], [3.07, 3.555, 7.236], [-0.009, 3.546, 7.242], [-1.541, 0.887, 7.247], [-6.15, 3.548, 7.241], [-0.015, 5.334, 7.831], [-4.606, 2.659, 7.846], [-3.077, 5.342, 7.859], [3.064, 5.322, 7.86], [-7.685, 2.666, 7.875], [-1.54, 2.659, 7.88], [1.539, 2.661, 7.867], [-0.011, 5.335, 9.705], [-4.564, 2.639, 9.728], [-3.081, 5.372, 9.746], [3.075, 5.355, 9.756], [-0.003, 0.038, 9.784], [-1.536, 2.604, 9.789], [1.493, 2.634, 9.756], [1.514, 6.2, 10.388], [-0.005, 3.568, 10.383], [-1.556, 0.854, 10.422], [-3.071, 3.584, 10.392], [-6.102, 3.527, 10.417], [-1.541, 6.242, 10.45], [3.061, 3.562, 10.446], [0.08, 7.089, 12.0], [1.496, 4.445, 11.969], [-1.528, 4.37, 11.905], [-4.619, 4.443, 11.959], [4.616, 4.592, 12.253], [-2.518, 1.848, 12.806], [-0.158, 3.942, 14.257], [-4.736, 2.966, 14.264], [-7.514, 3.769, 14.078], [2.108, 5.62, 14.496], [-2.799, 5.11, 14.308], [-2.213, 2.379, 15.541], [-0.534, 6.548, 15.348], [-5.402, 5.541, 15.235], [-3.207, 7.524, 15.764], [-0.146, 3.963, 17.054], [-4.726, 3.057, 17.05], [-2.675, 5.125, 17.457], [-7.558, 3.726, 17.442], [2.152, 5.736, 17.517], [-2.198, 2.412, 18.756], [-0.432, 6.599, 18.615], [-5.346, 5.632, 18.108]]}}, {"contact_face": "(110)", "contact_strains_percent": [6.1, -6.4], "area_angstrom2": 65.5, "formula": "C72Ag21Sc26Si73", "electron_barrier_eV": 1.28, "hole_barrier_eV": 1.86, "interface_energy_J_per_m2": 0.72, "rough_electron_barrier_at_the_opposite_face_eV": 1.13, "k_mesh": [4, 4, 1], "largest_force_eV_per_angstrom": 0.096, "relaxation_settled": true, "thickest_mixed_layer_angstrom": 1.2, "contact_atoms": 47, "contact_atoms_over_3.6_angstrom_from_the_semiconductors": 28, "structure_from_the_learned_potential": {"lattice_angstrom": [[-3.076, 5.327, 0.0], [-7.689, -7.991, 0.0], [-3.037, 0.615, 37.238]], "species": ["Sc", "Sc", "Ag", "Ag", "Sc", "Sc", "Ag", "Ag", "Ag", "Ag", "Ag", "Sc", "Sc", "Sc", "Sc", "Sc", "Si", "Si", "Si", "Si", "Si", "Si", "Si", "Si", "C", "C", "C", "C", "C", "C", "C", "C", "Si", "Si", "Si", "Si", "Si", "Si", "Si", "Si", "C", "C", "C", "C", "C", "C", "C", "C", "Si", "Si", "Si", "Si", "Si", "Si", "Si", "Si", "C", "C", "C", "C", "C", "C", "C", "C", "Si", "Si", "Si", "Si", "Si", "Si", "Si", "Si", "C", "C", "C", "C", "C", "C", "C", "C", "Si", "Si", "Si", "Si", "Si", "Si", "Si", "Si", "C", "C", "C", "C", "C", "C", "C", "C", "Si", "Si", "Si", "Si", "Si", "Si", "Si", "Si", "C", "C", "C", "C", "C", "C", "C", "C", "Si", "Si", "Si", "Si", "Si", "Si", "Si", "Si", "C", "C", "C", "C", "C", "C", "C", "C", "Si", "Si", "Si", "Si", "Si", "Si", "Si", "Si", "C", "C", "C", "C", "C", "C", "C", "C", "Si", "Si", "Si", "Si", "Si", "Si", "Si", "Si", "C", "C", "C", "C", "C", "C", "C", "C", "Sc", "Sc", "Sc", "Sc", "Sc", "Ag", "Ag", "Si", "Ag", "Ag", "Ag", "Ag", "Sc", "Sc", "Sc", "Sc", "Ag", "Ag", "Ag", "Ag", "Sc", "Sc", "Sc", "Sc", "Ag", "Ag", "Ag", "Ag", "Sc", "Sc", "Sc", "Sc"], "cartesian_positions_angstrom": [[-6.319, -3.573, -15.205], [-7.701, -6.502, -15.206], [-3.477, -3.109, -15.139], [-2.313, -0.222, -15.17], [-5.132, -0.433, -15.066], [-3.776, 2.608, -15.026], [-7.91, -1.047, -15.139], [-9.21, -3.768, -14.965], [-4.714, 1.126, -12.674], [-6.188, -1.843, -12.702], [-3.179, 3.793, -12.572], [-4.578, -4.463, -12.629], [-3.175, -1.654, -12.593], [-9.245, -1.78, -12.556], [-1.702, 1.02, -12.522], [-7.749, -4.454, -12.509], [-6.144, -5.325, -10.414], [-4.629, -2.665, -10.411], [-0.03, -0.02, -10.387], [-6.095, -0.02, -10.403], [-7.65, -2.623, -10.393], [-4.588, 2.64, -10.373], [-3.107, 0.016, -10.369], [-1.568, 2.705, -10.359], [-4.586, -4.453, -9.823], [-3.07, -1.786, -9.812], [-9.234, -1.778, -9.813], [-7.681, -4.416, -9.805], [-1.554, 0.903, -9.786], [-6.128, -1.771, -9.718], [-4.615, 0.889, -9.7], [-3.096, 3.559, -9.689], [-4.604, -4.441, -7.895], [-9.228, -1.774, -7.892], [-3.076, -1.775, -7.882], [-7.687, -4.431, -7.889], [-1.548, 0.894, -7.875], [-6.143, -1.773, -7.851], [-3.083, 3.555, -7.83], [-4.613, 0.89, -7.834], [-7.691, -6.211, -7.28], [-6.146, -3.559, -7.27], [-7.694, -0.884, -7.269], [-9.222, -3.543, -7.261], [-6.158, 1.781, -7.256], [-1.55, -0.88, -7.253], [-4.606, -0.89, -7.245], [-3.074, 1.778, -7.235], [-7.688, -6.213, -5.363], [-6.15, -3.555, -5.36], [-4.61, -0.889, -5.347], [-9.222, -3.546, -5.354], [-7.692, -0.885, -5.359], [-6.155, 1.779, -5.351], [-1.542, -0.883, -5.35], [-3.073, 1.777, -5.342], [-9.228, -1.772, -4.729], [-4.614, -4.44, -4.726], [-3.075, -1.776, -4.72], [-7.688, -4.44, -4.73], [-6.153, -1.777, -4.73], [-4.615, 0.889, -4.723], [-3.074, 3.557, -4.726], [-1.534, 0.891, -4.724], [-9.227, -1.776, -2.832], [-4.614, -4.44, -2.832], [-3.076, -1.776, -2.832], [-7.69, -4.44, -2.832], [-6.152, -1.776, -2.832], [-4.614, 0.888, -2.832], [-3.076, 3.552, -2.832], [-1.538, 0.888, -2.832], [-7.69, -2.664, -2.209], [-6.152, 0.0, -2.209], [-4.614, 2.664, -2.209], [-6.152, -5.327, -2.209], [-4.614, -2.664, -2.209], [-3.076, 0.0, -2.209], [-1.538, 2.664, -2.209], [0.0, 0.0, -2.209], [-7.69, -2.664, -0.315], [-6.152, 0.0, -0.315], [-4.614, 2.664, -0.315], [-6.152, -5.327, -0.315], [-4.614, -2.664, -0.315], [-3.076, 0.0, -0.315], [-1.538, 2.664, -0.315], [0.0, 0.0, -0.315], [-9.227, -1.776, 0.315], [-4.614, -4.44, 0.315], [-3.076, -1.776, 0.315], [-7.69, -4.44, 0.315], [-6.152, -1.776, 0.315], [-4.614, 0.888, 0.315], [-3.076, 3.552, 0.315], [-1.538, 0.888, 0.315], [-9.227, -1.776, 2.203], [-4.614, -4.44, 2.203], [-3.076, -1.776, 2.203], [-7.69, -4.44, 2.203], [-6.152, -1.776, 2.203], [-4.614, 0.888, 2.203], [-3.076, 3.552, 2.203], [-1.538, 0.888, 2.203], [-7.69, -6.215, 2.826], [-6.152, -3.552, 2.826], [-4.614, -0.888, 2.826], [-9.227, -3.552, 2.826], [-7.69, -0.888, 2.826], [-6.152, 1.776, 2.826], [-1.538, -0.888, 2.826], [-3.076, 1.776, 2.826], [-7.69, -6.218, 4.722], [-6.155, -3.552, 4.715], [-4.611, -0.887, 4.721], [-9.229, -3.552, 4.723], [-7.694, -0.889, 4.718], [-6.152, 1.775, 4.72], [-1.538, -0.891, 4.722], [-3.07, 1.778, 4.722], [-9.231, -1.778, 5.36], [-4.619, -4.44, 5.346], [-3.075, -1.779, 5.363], [-7.689, -4.441, 5.352], [-6.152, -1.774, 5.344], [-4.607, 0.893, 5.353], [-3.079, 3.553, 5.362], [-1.536, 0.88, 5.361], [-6.154, -1.77, 7.221], [-4.625, -4.44, 7.224], [-4.604, 0.898, 7.234], [-7.689, -4.443, 7.237], [-3.079, -1.785, 7.249], [-3.076, 3.553, 7.25], [-1.533, 0.872, 7.25], [-9.231, -1.782, 7.25], [-6.145, 0.021, 7.815], [-1.544, 2.651, 7.837], [-7.685, -2.66, 7.846], [-4.625, -2.668, 7.848], [-3.085, -0.01, 7.878], [-6.15, -5.335, 7.874], [-4.611, 2.664, 7.9], [-10.759, -2.673, 7.906], [-6.153, 0.026, 9.688], [-9.195, -5.356, 9.719], [-4.677, -2.692, 9.737], [-7.64, -2.659, 9.744], [-3.056, -0.047, 9.772], [-6.198, -5.31, 9.777], [-4.6, 2.697, 9.807], [-0.006, 0.003, 9.828], [-6.153, -1.702, 10.345], [-7.717, -4.433, 10.358], [-1.554, 0.876, 10.406], [-4.608, -4.445, 10.402], [-3.13, -1.819, 10.435], [-9.194, -1.79, 10.448], [-3.024, 3.527, 10.47], [-4.605, 0.891, 10.482], [-9.03, -3.603, 12.0], [-4.73, -0.967, 12.003], [-7.852, -0.74, 12.011], [-6.21, 1.782, 12.042], [-2.958, 1.678, 12.036], [-7.785, -6.341, 12.614], [-1.394, -1.11, 12.664], [-6.517, -2.761, 13.17], [-3.401, -0.296, 14.542], [-2.074, 3.078, 14.673], [-4.533, -3.207, 14.714], [-8.622, -2.112, 14.66], [-6.187, -0.6, 14.874], [-6.936, -4.784, 14.846], [-4.816, 2.366, 14.89], [-0.664, 0.298, 14.989], [-6.531, -2.817, 17.067], [-5.47, 0.995, 17.471], [-7.795, -5.719, 17.445], [-4.227, 3.842, 17.283], [-8.07, 0.004, 17.278], [-3.951, -1.758, 17.188], [-9.302, -3.136, 17.263], [-2.72, 1.282, 17.192], [-4.54, -3.717, 19.641], [-3.418, 0.04, 19.853], [-8.847, -1.224, 19.74], [-2.239, 2.992, 19.431], [-5.995, -1.029, 19.62], [-5.026, 2.633, 19.73], [-7.314, -4.051, 19.725], [-0.675, 0.413, 19.667]]}, "structure_relaxed_in_r2scan": {"lattice_angstrom": [[-3.076, 5.327, 0.0], [-7.689, -7.991, 0.0], [-3.083, 0.683, 37.221]], "species": ["Sc", "Sc", "Ag", "Ag", "Sc", "Sc", "Ag", "Ag", "Ag", "Ag", "Ag", "Sc", "Sc", "Sc", "Sc", "Sc", "Si", "Si", "Si", "Si", "Si", "Si", "Si", "Si", "C", "C", "C", "C", "C", "C", "C", "C", "Si", "Si", "Si", "Si", "Si", "Si", "Si", "Si", "C", "C", "C", "C", "C", "C", "C", "C", "Si", "Si", "Si", "Si", "Si", "Si", "Si", "Si", "C", "C", "C", "C", "C", "C", "C", "C", "Si", "Si", "Si", "Si", "Si", "Si", "Si", "Si", "C", "C", "C", "C", "C", "C", "C", "C", "Si", "Si", "Si", "Si", "Si", "Si", "Si", "Si", "C", "C", "C", "C", "C", "C", "C", "C", "Si", "Si", "Si", "Si", "Si", "Si", "Si", "Si", "C", "C", "C", "C", "C", "C", "C", "C", "Si", "Si", "Si", "Si", "Si", "Si", "Si", "Si", "C", "C", "C", "C", "C", "C", "C", "C", "Si", "Si", "Si", "Si", "Si", "Si", "Si", "Si", "C", "C", "C", "C", "C", "C", "C", "C", "Si", "Si", "Si", "Si", "Si", "Si", "Si", "Si", "C", "C", "C", "C", "C", "C", "C", "C", "Sc", "Sc", "Sc", "Sc", "Sc", "Ag", "Ag", "Si", "Ag", "Ag", "Ag", "Ag", "Sc", "Sc", "Sc", "Sc", "Ag", "Ag", "Ag", "Ag", "Sc", "Sc", "Sc", "Sc", "Ag", "Ag", "Ag", "Ag", "Sc", "Sc", "Sc", "Sc"], "cartesian_positions_angstrom": [[-6.304, -3.782, -15.24], [-7.641, -6.777, -15.2], [-3.576, -3.013, -15.166], [-2.43, -0.159, -15.266], [-5.183, -0.432, -15.037], [-3.88, 2.651, -15.066], [-7.877, -1.229, -15.21], [-9.173, -3.946, -15.0], [-4.724, 1.197, -12.714], [-6.236, -1.871, -12.738], [-3.22, 3.89, -12.648], [-4.517, -4.449, -12.641], [-3.202, -1.645, -12.58], [-9.23, -1.735, -12.565], [-1.735, 1.054, -12.539], [-7.784, -4.469, -12.522], [-6.149, -5.324, -10.41], [-4.625, -2.671, -10.412], [-0.027, -0.014, -10.416], [-6.106, -0.019, -10.424], [-7.652, -2.613, -10.404], [-4.584, 2.655, -10.405], [-3.093, 0.017, -10.374], [-1.564, 2.706, -10.378], [-4.596, -4.451, -9.801], [-3.071, -1.78, -9.802], [-9.233, -1.772, -9.795], [-7.683, -4.407, -9.798], [-1.549, 0.908, -9.774], [-6.127, -1.768, -9.718], [-4.611, 0.891, -9.717], [-3.09, 3.561, -9.696], [-4.604, -4.441, -7.889], [-9.228, -1.772, -7.889], [-3.073, -1.773, -7.883], [-7.689, -4.428, -7.888], [-1.547, 0.898, -7.875], [-6.142, -1.773, -7.854], [-3.082, 3.556, -7.84], [-4.61, 0.892, -7.847], [-7.691, -6.209, -7.269], [-6.146, -3.557, -7.259], [-7.691, -0.886, -7.258], [-9.224, -3.543, -7.254], [-6.155, 1.78, -7.252], [-1.547, -0.878, -7.246], [-4.606, -0.888, -7.241], [-3.076, 1.779, -7.23], [-7.69, -6.212, -5.361], [-6.151, -3.555, -5.357], [-4.61, -0.889, -5.348], [-9.224, -3.547, -5.355], [-7.692, -0.886, -5.357], [-6.154, 1.779, -5.352], [-1.542, -0.883, -5.349], [-3.075, 1.777, -5.343], [-9.227, -1.772, -4.725], [-4.613, -4.439, -4.724], [-3.075, -1.775, -4.718], [-7.689, -4.438, -4.725], [-6.152, -1.776, -4.727], [-4.615, 0.889, -4.72], [-3.075, 3.556, -4.723], [-1.535, 0.892, -4.721], [-9.227, -1.776, -2.832], [-4.614, -4.44, -2.832], [-3.076, -1.776, -2.832], [-7.69, -4.44, -2.832], [-6.152, -1.776, -2.832], [-4.614, 0.888, -2.832], [-3.076, 3.552, -2.832], [-1.538, 0.888, -2.832], [-7.69, -2.664, -2.209], [-6.152, 0.0, -2.209], [-4.614, 2.664, -2.209], [-6.152, -5.327, -2.209], [-4.614, -2.664, -2.209], [-3.076, 0.0, -2.209], [-1.538, 2.664, -2.209], [0.0, 0.0, -2.209], [-7.69, -2.664, -0.315], [-6.152, 0.0, -0.315], [-4.614, 2.664, -0.315], [-6.152, -5.327, -0.315], [-4.614, -2.664, -0.315], [-3.076, 0.0, -0.315], [-1.538, 2.664, -0.315], [0.0, 0.0, -0.315], [-9.227, -1.776, 0.315], [-4.614, -4.44, 0.315], [-3.076, -1.776, 0.315], [-7.69, -4.44, 0.315], [-6.152, -1.776, 0.315], [-4.614, 0.888, 0.315], [-3.076, 3.552, 0.315], [-1.538, 0.888, 0.315], [-9.227, -1.776, 2.203], [-4.614, -4.44, 2.203], [-3.076, -1.776, 2.203], [-7.69, -4.44, 2.203], [-6.152, -1.776, 2.203], [-4.614, 0.888, 2.203], [-3.076, 3.552, 2.203], [-1.538, 0.888, 2.203], [-7.69, -6.215, 2.826], [-6.152, -3.552, 2.826], [-4.614, -0.888, 2.826], [-9.227, -3.552, 2.826], [-7.69, -0.888, 2.826], [-6.152, 1.776, 2.826], [-1.538, -0.888, 2.826], [-3.076, 1.776, 2.826], [-7.688, -6.217, 4.723], [-6.151, -3.55, 4.717], [-4.609, -0.886, 4.722], [-9.227, -3.551, 4.724], [-7.692, -0.888, 4.719], [-6.149, 1.776, 4.722], [-1.535, -0.889, 4.721], [-3.069, 1.778, 4.723], [-9.228, -1.776, 5.36], [-4.614, -4.439, 5.347], [-3.07, -1.776, 5.361], [-7.685, -4.439, 5.351], [-6.149, -1.771, 5.344], [-4.604, 0.894, 5.354], [-3.076, 3.554, 5.36], [-1.533, 0.882, 5.359], [-6.15, -1.766, 7.227], [-4.617, -4.439, 7.23], [-4.602, 0.898, 7.24], [-7.683, -4.438, 7.239], [-3.074, -1.781, 7.252], [-3.07, 3.556, 7.252], [-1.528, 0.878, 7.252], [-9.226, -1.778, 7.254], [-6.138, 0.023, 7.834], [-1.537, 2.658, 7.837], [-7.679, -2.657, 7.848], [-4.62, -2.664, 7.848], [-3.079, -0.005, 7.879], [-6.143, -5.33, 7.874], [-4.605, 2.666, 7.899], [-10.754, -2.67, 7.904], [-6.156, 0.015, 9.714], [-9.19, -5.347, 9.721], [-4.668, -2.684, 9.734], [-7.648, -2.659, 9.744], [-3.048, -0.041, 9.773], [-6.191, -5.304, 9.778], [-4.592, 2.695, 9.804], [0.001, 0.003, 9.83], [-6.151, -1.717, 10.349], [-7.711, -4.431, 10.362], [-1.544, 0.883, 10.405], [-4.602, -4.438, 10.401], [-3.121, -1.815, 10.431], [-9.191, -1.789, 10.444], [-3.023, 3.523, 10.464], [-4.596, 0.889, 10.487], [-9.025, -3.598, 12.034], [-4.755, -0.968, 12.039], [-7.904, -0.705, 12.053], [-6.197, 1.779, 12.02], [-2.934, 1.667, 12.053], [-7.783, -6.347, 12.654], [-1.357, -1.112, 12.704], [-6.599, -2.723, 13.217], [-3.383, -0.298, 14.536], [-2.094, 3.095, 14.693], [-4.558, -3.229, 14.633], [-8.628, -2.074, 14.751], [-6.167, -0.582, 14.878], [-6.955, -4.785, 14.841], [-4.832, 2.342, 14.884], [-0.656, 0.298, 15.022], [-6.583, -2.824, 16.994], [-5.478, 0.994, 17.512], [-7.84, -5.69, 17.421], [-4.249, 3.819, 17.279], [-8.116, -0.007, 17.276], [-3.967, -1.792, 17.152], [-9.328, -3.172, 17.314], [-2.746, 1.299, 17.18], [-4.493, -3.76, 19.667], [-3.447, 0.054, 19.788], [-8.802, -1.267, 19.802], [-2.234, 2.966, 19.478], [-6.003, -1.04, 19.549], [-5.027, 2.692, 19.756], [-7.278, -4.087, 19.706], [-0.693, 0.44, 19.63]]}}, {"contact_face": "(111)", "contact_strains_percent": [-4.5, -4.5], "area_angstrom2": 73.7, "formula": "C81Ag23Sc25Si84", "electron_barrier_eV": 1.18, "hole_barrier_eV": 1.96, "interface_energy_J_per_m2": 1.04, "rough_electron_barrier_at_the_opposite_face_eV": 1.38, "k_mesh": [4, 4, 1], "largest_force_eV_per_angstrom": 0.088, "relaxation_settled": true, "thickest_mixed_layer_angstrom": 1.8, "contact_atoms": 48, "contact_atoms_over_3.6_angstrom_from_the_semiconductors": 23, "structure_from_the_learned_potential": {"lattice_angstrom": [[9.227, 0.0, 0.0], [4.614, 7.991, 0.0], [0.522, 3.274, 36.223]], "species": ["Sc", "Sc", "Sc", "Sc", "Ag", "Ag", "Ag", "Ag", "Sc", "Sc", "Sc", "Ag", "Sc", "Ag", "Si", "Ag", "Sc", "Si", "Si", "Si", "Si", "Si", "Si", "Si", "Si", "Si", "C", "C", "C", "C", "C", "C", "C", "C", "C", "Si", "Si", "Si", "Si", "Si", "Si", "Si", "Si", "Si", "C", "C", "C", "C", "C", "C", "C", "C", "C", "Si", "Si", "Si", "Si", "Si", "Si", "Si", "Si", "Si", "C", "C", "C", "C", "C", "C", "C", "C", "C", "Si", "Si", "Si", "Si", "Si", "Si", "Si", "Si", "Si", "C", "C", "C", "C", "C", "C", "C", "C", "C", "Si", "Si", "Si", "Si", "Si", "Si", "Si", "Si", "Si", "C", "C", "C", "C", "C", "C", "C", "C", "C", "Si", "Si", "Si", "Si", "Si", "Si", "Si", "Si", "Si", "C", "C", "C", "C", "C", "C", "C", "C", "C", "Si", "Si", "Si", "Si", "Si", "Si", "Si", "Si", "Si", "C", "C", "C", "C", "C", "C", "C", "C", "C", "Si", "Si", "Si", "Si", "Si", "Si", "Si", "Si", "Si", "C", "C", "C", "C", "C", "C", "C", "C", "C", "Si", "Si", "Si", "Si", "Si", "Si", "Si", "Si", "Si", "C", "C", "C", "C", "C", "C", "C", "C", "C", "Sc", "Sc", "Sc", "Sc", "Si", "Sc", "Sc", "Ag", "Ag", "Si", "Ag", "Ag", "Ag", "Sc", "Ag", "Sc", "Ag", "Ag", "Sc", "Sc", "Sc", "Sc", "Ag", "Ag", "Ag", "Ag", "Sc", "Sc", "Sc", "Sc", "Ag", "Ag", "Ag", "Ag"], "cartesian_positions_angstrom": [[7.308, 3.128, -15.69], [5.076, 7.175, -15.386], [2.644, 3.03, -15.356], [9.434, 6.977, -15.144], [9.517, 1.834, -14.836], [5.035, 1.772, -15.207], [12.064, 5.687, -14.728], [7.048, 5.586, -14.508], [7.713, 0.936, -12.8], [9.19, 3.793, -12.74], [1.741, 0.79, -12.609], [4.638, 6.285, -12.576], [6.01, 3.694, -12.637], [3.025, 3.611, -12.538], [8.208, 6.599, -12.57], [4.772, 0.998, -12.637], [10.853, 6.272, -12.355], [7.678, 2.699, -10.486], [1.556, 2.693, -10.446], [4.604, 7.958, -10.44], [6.16, 0.079, -10.394], [6.138, 5.368, -10.389], [4.565, 2.624, -10.38], [3.147, 5.29, -10.326], [9.179, 5.381, -10.367], [7.74, 7.905, -10.34], [1.562, 0.872, -9.87], [9.224, 3.57, -9.843], [10.784, 6.239, -9.834], [7.715, 0.929, -9.824], [6.12, 3.553, -9.831], [3.068, 3.529, -9.697], [4.611, 0.869, -9.711], [4.622, 6.233, -9.682], [7.667, 6.188, -9.657], [9.225, 3.562, -7.904], [1.548, 0.884, -7.909], [7.696, 0.904, -7.9], [6.14, 3.556, -7.899], [10.77, 6.228, -7.894], [3.074, 3.547, -7.834], [4.617, 6.225, -7.827], [4.612, 0.883, -7.836], [7.681, 6.209, -7.809], [9.239, 1.782, -7.299], [6.157, 1.783, -7.272], [10.756, 4.451, -7.272], [12.295, 7.123, -7.264], [7.683, 4.42, -7.259], [3.068, 1.768, -7.246], [4.616, 4.44, -7.244], [9.236, 7.096, -7.244], [6.15, 7.12, -7.235], [6.156, 1.782, -5.358], [7.688, 4.43, -5.352], [9.233, 7.101, -5.344], [9.233, 1.779, -5.37], [10.761, 4.447, -5.358], [12.299, 7.112, -5.355], [3.072, 1.773, -5.345], [4.616, 4.439, -5.345], [6.15, 7.113, -5.34], [7.694, 0.895, -4.733], [9.229, 3.55, -4.731], [10.768, 6.217, -4.722], [1.535, 0.893, -4.72], [3.072, 3.553, -4.729], [4.61, 6.218, -4.727], [4.618, 0.89, -4.728], [6.151, 3.551, -4.722], [7.69, 6.213, -4.727], [7.69, 0.888, -2.832], [9.227, 3.552, -2.832], [10.765, 6.215, -2.832], [1.538, 0.888, -2.832], [3.076, 3.552, -2.832], [4.614, 6.215, -2.832], [4.614, 0.888, -2.832], [6.152, 3.552, -2.832], [7.69, 6.215, -2.832], [0.0, 0.0, -2.209], [1.538, 2.664, -2.209], [3.076, 5.327, -2.209], [3.076, 0.0, -2.209], [4.614, 2.664, -2.209], [6.152, 5.327, -2.209], [6.152, 0.0, -2.209], [7.69, 2.664, -2.209], [9.227, 5.327, -2.209], [0.0, 0.0, -0.315], [1.538, 2.664, -0.315], [3.076, 5.327, -0.315], [3.076, 0.0, -0.315], [4.614, 2.664, -0.315], [6.152, 5.327, -0.315], [6.152, 0.0, -0.315], [7.69, 2.664, -0.315], [9.227, 5.327, -0.315], [7.69, 0.888, 0.315], [9.227, 3.552, 0.315], [10.765, 6.215, 0.315], [1.538, 0.888, 0.315], [3.076, 3.552, 0.315], [4.614, 6.215, 0.315], [4.614, 0.888, 0.315], [6.152, 3.552, 0.315], [7.69, 6.215, 0.315], [7.69, 0.888, 2.203], [9.227, 3.552, 2.203], [10.765, 6.215, 2.203], [1.538, 0.888, 2.203], [3.076, 3.552, 2.203], [4.614, 6.215, 2.203], [4.614, 0.888, 2.203], [6.152, 3.552, 2.203], [7.69, 6.215, 2.203], [6.152, 1.776, 2.826], [7.69, 4.44, 2.826], [9.227, 7.103, 2.826], [9.227, 1.776, 2.826], [10.765, 4.44, 2.826], [12.303, 7.103, 2.826], [3.076, 1.776, 2.826], [4.614, 4.44, 2.826], [6.152, 7.103, 2.826], [6.152, 1.775, 4.724], [7.688, 4.438, 4.718], [9.229, 7.105, 4.719], [9.224, 1.774, 4.722], [10.763, 4.441, 4.718], [12.302, 7.105, 4.722], [3.076, 1.774, 4.717], [4.615, 4.439, 4.715], [6.154, 7.101, 4.714], [7.687, 0.887, 5.373], [9.222, 3.55, 5.355], [10.764, 6.219, 5.359], [1.537, 0.881, 5.35], [3.076, 3.551, 5.339], [4.617, 6.217, 5.35], [4.614, 0.888, 5.363], [6.151, 3.551, 5.361], [7.692, 6.214, 5.35], [3.077, 3.55, 7.211], [7.7, 6.211, 7.225], [4.614, 6.216, 7.226], [1.535, 0.879, 7.227], [9.224, 3.546, 7.236], [10.767, 6.217, 7.242], [6.144, 3.545, 7.242], [4.614, 0.892, 7.248], [7.682, 0.885, 7.263], [1.542, 2.656, 7.817], [3.082, 5.323, 7.832], [6.158, 5.331, 7.855], [7.689, 7.984, 7.861], [9.234, 5.321, 7.864], [4.602, 2.669, 7.869], [9.222, -0.003, 7.882], [7.682, 2.662, 7.891], [6.144, 0.0, 7.902], [1.577, 2.639, 9.694], [6.155, 5.323, 9.726], [3.114, 5.306, 9.72], [3.082, 0.002, 9.741], [9.241, 5.318, 9.759], [4.536, 2.709, 9.774], [4.662, 7.941, 9.776], [7.674, 2.722, 9.784], [10.712, 7.965, 9.808], [7.704, 6.208, 10.419], [9.271, 3.517, 10.389], [10.818, 6.186, 10.412], [3.02, 3.574, 10.408], [1.56, 0.896, 10.412], [6.108, 3.576, 10.442], [4.617, 6.183, 10.433], [4.572, 0.926, 10.456], [7.669, 0.879, 10.504], [6.001, 1.885, 11.97], [9.257, 1.744, 11.905], [10.662, 4.484, 11.925], [12.315, 7.054, 12.073], [8.241, 6.039, 12.343], [5.563, 5.107, 12.335], [2.958, 0.79, 12.381], [3.497, 3.426, 13.43], [7.952, 3.784, 13.559], [5.276, 7.737, 13.696], [9.868, 7.622, 13.695], [7.707, 1.005, 14.482], [10.397, 2.272, 14.485], [7.295, 6.248, 14.837], [4.066, 5.797, 14.927], [5.629, 2.875, 15.061], [10.297, 5.103, 14.828], [3.466, 0.979, 15.626], [10.564, 7.627, 16.414], [8.309, 3.449, 16.408], [5.222, 8.022, 16.508], [2.893, 3.748, 16.495], [12.549, 6.33, 17.973], [10.202, 2.354, 18.075], [8.0, 6.572, 17.465], [5.448, 2.313, 17.808], [3.242, 1.014, 18.655], [5.782, 5.015, 18.058], [7.763, 1.127, 18.687], [10.061, 5.074, 18.591], [10.192, 7.697, 19.616], [7.782, 3.633, 19.94], [5.449, 7.699, 19.653], [3.344, 3.776, 19.463]]}, "structure_relaxed_in_r2scan": {"lattice_angstrom": [[9.227, 0.0, 0.0], [4.614, 7.991, 0.0], [0.698, 3.163, 36.294]], "species": ["Sc", "Sc", "Sc", "Sc", "Ag", "Ag", "Ag", "Ag", "Sc", "Sc", "Sc", "Ag", "Sc", "Ag", "Si", "Ag", "Sc", "Si", "Si", "Si", "Si", "Si", "Si", "Si", "Si", "Si", "C", "C", "C", "C", "C", "C", "C", "C", "C", "Si", "Si", "Si", "Si", "Si", "Si", "Si", "Si", "Si", "C", "C", "C", "C", "C", "C", "C", "C", "C", "Si", "Si", "Si", "Si", "Si", "Si", "Si", "Si", "Si", "C", "C", "C", "C", "C", "C", "C", "C", "C", "Si", "Si", "Si", "Si", "Si", "Si", "Si", "Si", "Si", "C", "C", "C", "C", "C", "C", "C", "C", "C", "Si", "Si", "Si", "Si", "Si", "Si", "Si", "Si", "Si", "C", "C", "C", "C", "C", "C", "C", "C", "C", "Si", "Si", "Si", "Si", "Si", "Si", "Si", "Si", "Si", "C", "C", "C", "C", "C", "C", "C", "C", "C", "Si", "Si", "Si", "Si", "Si", "Si", "Si", "Si", "Si", "C", "C", "C", "C", "C", "C", "C", "C", "C", "Si", "Si", "Si", "Si", "Si", "Si", "Si", "Si", "Si", "C", "C", "C", "C", "C", "C", "C", "C", "C", "Si", "Si", "Si", "Si", "Si", "Si", "Si", "Si", "Si", "C", "C", "C", "C", "C", "C", "C", "C", "C", "Sc", "Sc", "Sc", "Sc", "Si", "Sc", "Sc", "Ag", "Ag", "Si", "Ag", "Ag", "Ag", "Sc", "Ag", "Sc", "Ag", "Ag", "Sc", "Sc", "Sc", "Sc", "Ag", "Ag", "Ag", "Ag", "Sc", "Sc", "Sc", "Sc", "Ag", "Ag", "Ag", "Ag"], "cartesian_positions_angstrom": [[7.199, 3.247, -15.666], [4.983, 7.23, -15.508], [2.471, 3.216, -15.545], [9.306, 7.084, -15.234], [9.433, 1.89, -14.909], [4.863, 1.903, -15.355], [11.94, 5.85, -14.8], [6.923, 5.701, -14.468], [7.678, 0.912, -12.88], [9.208, 3.794, -12.79], [1.647, 0.84, -12.604], [4.578, 6.295, -12.65], [6.005, 3.747, -12.555], [3.003, 3.622, -12.688], [8.206, 6.881, -12.72], [4.743, 1.23, -12.755], [10.802, 6.256, -12.324], [7.71, 2.675, -10.473], [1.547, 2.695, -10.469], [4.58, 7.975, -10.461], [6.201, 0.068, -10.406], [6.13, 5.366, -10.385], [4.572, 2.604, -10.4], [3.161, 5.276, -10.367], [9.211, 5.305, -10.376], [7.763, 7.881, -10.369], [1.58, 0.857, -9.882], [9.235, 3.536, -9.761], [10.793, 6.22, -9.822], [7.719, 0.924, -9.75], [6.132, 3.537, -9.819], [3.08, 3.518, -9.705], [4.626, 0.848, -9.724], [4.62, 6.236, -9.682], [7.693, 6.163, -9.687], [9.235, 3.541, -7.878], [1.561, 0.872, -7.921], [7.703, 0.896, -7.874], [6.146, 3.545, -7.903], [10.78, 6.215, -7.903], [3.081, 3.537, -7.848], [4.62, 6.22, -7.835], [4.622, 0.869, -7.85], [7.693, 6.192, -7.83], [9.254, 1.764, -7.265], [6.158, 1.775, -7.251], [10.769, 4.441, -7.254], [12.302, 7.109, -7.244], [7.689, 4.412, -7.243], [3.08, 1.757, -7.244], [4.621, 4.433, -7.238], [9.242, 7.084, -7.238], [6.164, 7.106, -7.236], [6.156, 1.776, -5.356], [7.69, 4.426, -5.352], [9.238, 7.094, -5.35], [9.241, 1.769, -5.362], [10.767, 4.44, -5.358], [12.302, 7.104, -5.353], [3.076, 1.766, -5.352], [4.621, 4.434, -5.35], [6.157, 7.106, -5.348], [7.696, 0.889, -4.724], [9.232, 3.546, -4.724], [10.771, 6.211, -4.714], [1.542, 0.885, -4.713], [3.078, 3.547, -4.723], [4.616, 6.214, -4.721], [4.618, 0.883, -4.721], [6.154, 3.546, -4.714], [7.693, 6.208, -4.721], [7.69, 0.888, -2.832], [9.227, 3.552, -2.832], [10.765, 6.215, -2.832], [1.538, 0.888, -2.832], [3.076, 3.552, -2.832], [4.614, 6.215, -2.832], [4.614, 0.888, -2.832], [6.152, 3.552, -2.832], [7.69, 6.215, -2.832], [0.0, 0.0, -2.209], [1.538, 2.664, -2.209], [3.076, 5.327, -2.209], [3.076, 0.0, -2.209], [4.614, 2.664, -2.209], [6.152, 5.327, -2.209], [6.152, 0.0, -2.209], [7.69, 2.664, -2.209], [9.227, 5.327, -2.209], [0.0, 0.0, -0.315], [1.538, 2.664, -0.315], [3.076, 5.327, -0.315], [3.076, 0.0, -0.315], [4.614, 2.664, -0.315], [6.152, 5.327, -0.315], [6.152, 0.0, -0.315], [7.69, 2.664, -0.315], [9.227, 5.327, -0.315], [7.69, 0.888, 0.315], [9.227, 3.552, 0.315], [10.765, 6.215, 0.315], [1.538, 0.888, 0.315], [3.076, 3.552, 0.315], [4.614, 6.215, 0.315], [4.614, 0.888, 0.315], [6.152, 3.552, 0.315], [7.69, 6.215, 0.315], [7.69, 0.888, 2.203], [9.227, 3.552, 2.203], [10.765, 6.215, 2.203], [1.538, 0.888, 2.203], [3.076, 3.552, 2.203], [4.614, 6.215, 2.203], [4.614, 0.888, 2.203], [6.152, 3.552, 2.203], [7.69, 6.215, 2.203], [6.152, 1.776, 2.826], [7.69, 4.44, 2.826], [9.227, 7.103, 2.826], [9.227, 1.776, 2.826], [10.765, 4.44, 2.826], [12.303, 7.103, 2.826], [3.076, 1.776, 2.826], [4.614, 4.44, 2.826], [6.152, 7.103, 2.826], [6.151, 1.776, 4.725], [7.688, 4.439, 4.72], [9.228, 7.105, 4.721], [9.225, 1.775, 4.724], [10.763, 4.441, 4.721], [12.302, 7.105, 4.723], [3.075, 1.775, 4.72], [4.614, 4.441, 4.719], [6.153, 7.102, 4.717], [7.686, 0.888, 5.368], [9.222, 3.552, 5.353], [10.763, 6.219, 5.356], [1.535, 0.883, 5.349], [3.076, 3.552, 5.339], [4.615, 6.219, 5.348], [4.614, 0.888, 5.359], [6.151, 3.552, 5.356], [7.692, 6.215, 5.351], [3.074, 3.554, 7.222], [7.699, 6.214, 7.238], [4.61, 6.218, 7.234], [1.535, 0.886, 7.236], [9.228, 3.55, 7.243], [10.768, 6.217, 7.25], [6.143, 3.55, 7.247], [4.611, 0.895, 7.253], [7.682, 0.888, 7.267], [1.538, 2.659, 7.825], [3.08, 5.327, 7.836], [6.154, 5.334, 7.85], [7.687, 7.989, 7.859], [9.236, 5.323, 7.87], [4.603, 2.671, 7.864], [9.221, 0.001, 7.881], [7.683, 2.665, 7.884], [6.144, 0.002, 7.898], [1.571, 2.663, 9.716], [6.141, 5.332, 9.728], [3.094, 5.302, 9.738], [3.071, 0.013, 9.748], [9.23, 5.327, 9.775], [4.53, 2.714, 9.773], [4.658, 7.948, 9.78], [7.674, 2.729, 9.78], [10.709, 7.963, 9.807], [7.687, 6.22, 10.392], [9.265, 3.523, 10.394], [10.812, 6.192, 10.419], [3.02, 3.578, 10.387], [1.55, 0.91, 10.408], [6.109, 3.578, 10.424], [4.602, 6.19, 10.426], [4.573, 0.928, 10.444], [7.668, 0.889, 10.503], [5.983, 1.898, 11.954], [9.253, 1.746, 11.924], [10.53, 4.556, 12.081], [12.334, 7.039, 12.102], [8.238, 6.039, 12.286], [5.616, 5.129, 12.363], [2.933, 0.767, 12.423], [3.552, 3.425, 13.301], [7.939, 3.758, 13.573], [5.274, 7.735, 13.712], [9.879, 7.618, 13.688], [7.725, 0.994, 14.482], [10.418, 2.332, 14.474], [7.372, 6.223, 14.831], [4.162, 5.737, 14.959], [5.591, 2.816, 15.006], [10.282, 5.164, 14.999], [3.437, 0.947, 15.668], [10.533, 7.694, 16.404], [8.296, 3.406, 16.343], [5.254, 8.009, 16.476], [2.923, 3.728, 16.469], [12.53, 6.331, 17.86], [10.236, 2.34, 17.984], [7.935, 6.57, 17.528], [5.461, 2.318, 17.808], [3.263, 1.028, 18.665], [5.755, 4.994, 18.011], [7.807, 1.152, 18.658], [10.047, 5.044, 18.527], [10.2, 7.663, 19.398], [7.835, 3.631, 19.981], [5.498, 7.664, 19.506], [3.335, 3.807, 19.403]]}}], "notes_on_the_results": {"notes": ["in 1 of its 3 cells the two crystals have mixed, so the interface isn't abrupt: the barrier there is that of the mixed layer found, and not of the contact's own crystal and face, and the interface energy includes the heat of that reaction, as far as this thin cell and short search let it go", "the search could add or remove atoms at the chemical potentials given, as if from a reservoir, and the interface energy includes what that gained; had the two crystals been their only source, with pure elements left over, the same cells would give 1.08 J/m², or less if those elements reacted in turn"]}, "run_times": ["structure search with the learned potential PET-MAD, 3 runs (162 to 213 atoms): 441 to 931 s each on 16 vCPUs (AMD EPYC, Intel Xeon).", "r²SCAN relaxation in our DFT code, 3 runs (162 to 213 atoms): 248 to 382 s each on 16 vCPUs (Intel Xeon).", "r²SCAN single point in our DFT code (162 atoms): 603 s on 16 vCPUs (Intel Xeon).", "r²SCAN single point in our DFT code, 2 runs (192 to 213 atoms): 237 to 358 s each on 16 vCPUs (Intel Xeon)."]}